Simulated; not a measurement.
{"formula": "Ca2Ir3ZnGe4", "space_group": "P-4m2", "property": "optical response and colour of a metal", "method": {"name": "r²SCAN", "program": "dft", "known_error": "In our tests on 21 metals, its reflectance near 633 nm missed the measured one by 4 percentage points in the median, but by 19 to 28 in copper, TiN and AuAl₂, and in an earlier test by 38 in VN."}, "notes": ["The spectrum is that of independent particles, without local fields or spin–orbit coupling. The free electrons' damping isn't calculated, but taken as 0.1 eV. The transitions between bands are smeared by 0.1 eV, and their lifetimes, which would smooth peaks and dips, are left out.", "A reflectance is a flat surface's at normal incidence, and the colour is that of its mirror reflection in daylight. They and ε are means over polarisations. The film is free-standing and has that mean ε, and the sunlight is AM1.5G. The sphere is far smaller than the wavelength, and a value for a range is a mean over photon energy.", "The lowest plasmon is taken as the first energy at which ε₁ rises through zero with an ε₂ under 2, or under 5 if that zero is sharp. The strongest peak of energy loss can lie far higher. Over 8 eV ε₁ often grazes zero, so the plasmon can be many eV wide, and another zero could have counted. Its energy hasn't been tested against measurement."], "structure": {"cell": {"a": 4.181, "c": 10.412}, "sites": [["Ca", "2g", 0, 0.5, 0.2533], ["Ir", "1a", 0, 0, 0], ["Ir", "2g", 0, 0.5, 0.627], ["Zn", "1b", 0.5, 0.5, 0], ["Ge", "1c", 0.5, 0.5, 0.5], ["Ge", "1d", 0, 0, 0.5], ["Ge", "2g", 0, 0.5, 0.8621]], "relaxed_in": "r²SCAN", "starting_structure": "a calculated one from the Alexandria database"}, "values": {"unscreened_plasma_energy_of_free_electrons_eV": 4.4, "least_unscreened_plasma_energy_over_polarisations_eV": 2.92, "polarisation_of_plasmon_and_onset": "across c", "lowest_plasmon_eV": 16.86, "interband_onset_eV": null, "reflectance_percent": {"450 nm": 45, "550 nm": 49, "633 nm": 68, "650 nm": 70}, "permittivity_at_633_nm": {"ε1": -10, "ε2": 9.5}, "interband_ε2": {"0.5 eV": 68, "0.75 eV": 64, "1 eV": 43, "1.25 eV": 32, "1.5 eV": 23, "2 eV": 8.7, "3 eV": 8.0, "5 eV": 6.5}, "plasmonic_quality_−ε1/ε2_at_633_nm": 1.1, "colour_CIELAB": {"L*": 78, "a*": 9, "b*": 8, "C*": 12}, "sunlight_absorbed_by_an_opaque_piece_percent": 35, "daylight_through_a_10_nm_film_percent": 41, "width_of_hyperbolic_range_eV": 0.0, "absorption_of_a_small_sphere_in_water_um2_per_um3": {"400 to 700 nm": 26, "700 to 1350 nm": 4.3}, "mean_interband_ε2_from_800_to_2500_nm": 44}, "ground_state": {"method": "r²SCAN", "program": "dft", "energy_above_hull_meV_per_atom": 86, "magnetic_order": "none"}, "notes_on_the_results": {"notes": ["The free electrons' plasma energy is 4.40 eV (5.0 across c and 2.9 along c). The plasmon is given for light polarised across c, where the crystal conducts best. That polarisation's ε₁ first rises through zero at 3.35 eV, but with an ε₂ of 7.5 that is too damped to count as a plasmon. The lowest zero that is sharp, or has little loss, is the plasmon at 16.86 eV.", "For light polarised across c, the ε₂ of the transitions between bands is already over 1 at 0.3 eV, the lowest energy that is looked at, so no onset is given. A clear window, in which it stays under 1 just above the plasmon, is looked for only where the plasmon lies under 5 eV.", "At 633 nm, by axis, ε is −8.2 + 9.2i across c and −14 + 10i along c. Depending on the polarisation, it reflects 65% across c and 76% along c, a contrast of 12 points by the unrounded values.", "The absorption of a small sphere of it in water has no strong, clear peak between 0.5 and 5 eV. The sphere's plasmon needs ε₁ near −3.5 and a small ε₂.", "From 5.63 eV to 6.49 eV, ε₁ is negative for one polarisation and positive for another, and that is the widest of several such stretches. But to count as hyperbolic it has to be larger in size than ε₂ in both, and no such range is 0.05 eV wide. Within that stretch it comes nearest at 6.28 eV, where ε is 1.8 + 7.9i across c and −0.80 + 6.0i along c."]}, "run_times": {"this_property": ["r²SCAN single point with independent-particle optics (10 atoms, 384 k-points, 192-point k-mesh for the optics, 153 bands, k·p interpolation between the k-points): 2.2 min on 4 vCPUs (AMD EPYC)."]}}